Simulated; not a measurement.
{"series": "A molecule parts over two of the surface's atoms (the proton's relay: none; the surface: bare amorphous Al₂O₃; the atoms to which its halves are drawn: Al and O)", "what_changes": "the etchant", "about": "These values are gathered from the members' own records, and the series may have further members that aren't given here. A pair of members is compared in the methods that have both. The methods disagree on it if two put it in opposite orders, each by more than any stated margin, and it's otherwise too close to tell if one is within that margin. Signs are counted likewise. A percentage is null where the mean size is within the margin. Agreement between methods doesn't show that they're right.", "quantities": [{"quantity": "the adsorption energy, in eV", "methods_and_checks": ["Plane-wave PAW DFT on slabs in VASP 6.6.1, with no zero-point terms. A learned potential proposed the structures, r²SCAN+rVV10 converged them, and any other method is a single point on those. This sort of step hasn't been checked against measurements. Where 17 saddles from the same search were set against experiments, mostly for small molecules on silicon and metals, r²SCAN+rVV10's energy from the gas was off by 0.38 eV on average (70% of their mean size), and too low in 16. These checks, and any counts of repeated searches, are from calculations in our DFT code, another code. The quickest 26 of 28 steps that were searched afresh in both codes had the same sort of outcome, though in one a search found only a part of the path. Their r²SCAN+rVV10 barriers and other energies differed by a mean 0.018 eV (under 2%), and by at most 0.05 eV but for two reaction energies (0.13 and 0.28 eV), whose searches probably found different products. The other 2 weren't compared. RPBE has no dispersion term, so can put a state that dispersion binds, as it does a large adsorbed molecule, far too high. The methods' agreement is therefore also counted without it."], "members": [{"member": "HBr", "note": "Its own record lists a doubt.", "r²SCAN+rVV10": -0.59, "HSE06-D3(BJ)": -0.63, "rev-vdW-DF2": -0.55, "RPBE": 0.05}, {"member": "HCl", "note": "Its own record lists a doubt.", "r²SCAN+rVV10": -0.6, "HSE06-D3(BJ)": -0.6, "rev-vdW-DF2": -0.55, "RPBE": 0.02}], "agreement": {"margin": 0.03, "all methods but RPBE": {"on_each_member's_sign": {"agree": 2, "disagree": 0}, "on_each_pair's_order": {"agree": 0, "disagree": 0, "too_close_to_tell": 1}}, "all methods": {"on_each_member's_sign": {"agree": 0, "disagree": 1, "too_close_to_tell": 1}, "on_each_pair's_order": {"agree": 0, "disagree": 0, "too_close_to_tell": 1}}, "HSE06-D3(BJ) against r²SCAN+rVV10": {"on_each_member's_sign": {"agree": 2, "disagree": 0}, "on_each_pair's_order": {"agree": 0, "disagree": 0, "too_close_to_tell": 1}, "mean_difference": -0.02, "mean_absolute_difference_as_percent_of_the_mean_size": 3.4, "mean_absolute_difference_in_changes_between_members_as_percent_of_their_mean_size": null}, "rev-vdW-DF2 against r²SCAN+rVV10": {"on_each_member's_sign": {"agree": 2, "disagree": 0}, "on_each_pair's_order": {"agree": 0, "disagree": 0, "too_close_to_tell": 1}, "mean_difference": 0.045, "mean_absolute_difference_as_percent_of_the_mean_size": 7.6, "mean_absolute_difference_in_changes_between_members_as_percent_of_their_mean_size": null}, "RPBE against r²SCAN+rVV10": {"on_each_member's_sign": {"agree": 0, "disagree": 1, "too_close_to_tell": 1}, "on_each_pair's_order": {"agree": 0, "disagree": 0, "too_close_to_tell": 1}, "mean_difference": 0.63, "mean_absolute_difference_as_percent_of_the_mean_size": 105.9, "mean_absolute_difference_in_changes_between_members_as_percent_of_their_mean_size": null}}}, {"quantity": "the reaction energy, in eV", "methods_and_checks": ["Plane-wave PAW DFT on slabs in VASP 6.6.1, with no zero-point terms. A learned potential proposed the structures, r²SCAN+rVV10 converged them, and any other method is a single point on those. This sort of step hasn't been checked against measurements. Where 17 saddles from the same search were set against experiments, mostly for small molecules on silicon and metals, r²SCAN+rVV10's energy from the gas was off by 0.38 eV on average (70% of their mean size), and too low in 16. These checks, and any counts of repeated searches, are from calculations in our DFT code, another code. The quickest 26 of 28 steps that were searched afresh in both codes had the same sort of outcome, though in one a search found only a part of the path. Their r²SCAN+rVV10 barriers and other energies differed by a mean 0.018 eV (under 2%), and by at most 0.05 eV but for two reaction energies (0.13 and 0.28 eV), whose searches probably found different products. The other 2 weren't compared. RPBE has no dispersion term, so can put a state that dispersion binds, as it does a large adsorbed molecule, far too high. The methods' agreement is therefore also counted without it."], "members": [{"member": "HBr", "note": "Its own record lists a doubt. Its path ends as Br (on 1 Al) + H (on 1 O).", "r²SCAN+rVV10": -2.4, "HSE06-D3(BJ)": -2.44, "rev-vdW-DF2": -2.2, "RPBE": -1.88}, {"member": "HCl", "note": "Its own record lists a doubt. Its path ends as Cl (on 1 Al) + H (on 1 O).", "r²SCAN+rVV10": -2.4, "HSE06-D3(BJ)": -2.39, "rev-vdW-DF2": -2.2, "RPBE": -1.88}], "agreement": {"margin": 0.03, "all methods but RPBE": {"on_each_member's_sign": {"agree": 2, "disagree": 0}, "on_each_pair's_order": {"agree": 0, "disagree": 0, "too_close_to_tell": 1}}, "all methods": {"on_each_member's_sign": {"agree": 2, "disagree": 0}, "on_each_pair's_order": {"agree": 0, "disagree": 0, "too_close_to_tell": 1}}, "HSE06-D3(BJ) against r²SCAN+rVV10": {"on_each_member's_sign": {"agree": 2, "disagree": 0}, "on_each_pair's_order": {"agree": 0, "disagree": 0, "too_close_to_tell": 1}, "mean_difference": -0.015, "mean_absolute_difference_as_percent_of_the_mean_size": 1.0, "mean_absolute_difference_in_changes_between_members_as_percent_of_their_mean_size": null}, "rev-vdW-DF2 against r²SCAN+rVV10": {"on_each_member's_sign": {"agree": 2, "disagree": 0}, "on_each_pair's_order": {"agree": 0, "disagree": 0, "too_close_to_tell": 1}, "mean_difference": 0.2, "mean_absolute_difference_as_percent_of_the_mean_size": 8.3, "mean_absolute_difference_in_changes_between_members_as_percent_of_their_mean_size": null}, "RPBE against r²SCAN+rVV10": {"on_each_member's_sign": {"agree": 2, "disagree": 0}, "on_each_pair's_order": {"agree": 0, "disagree": 0, "too_close_to_tell": 1}, "mean_difference": 0.52, "mean_absolute_difference_as_percent_of_the_mean_size": 21.7, "mean_absolute_difference_in_changes_between_members_as_percent_of_their_mean_size": null}}}]}